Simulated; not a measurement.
{"formula": "C14H11Br2N", "space_group": "P2_1", "property": "band gap", "method": {"name": "HSE06, without phonons or spin–orbit coupling, but for the values that name the coupling", "program": "dft", "known_error": ""}, "notes": ["HSE06's band edges were sought on its k-mesh, at points where the ground state's bands lie at or near their edges, and where its own levels pointed to a narrower gap. So a place that symmetry doesn't fix is usually taken from those bands, and is only rough.", "Coordinates of k are in the reciprocal axes of the conventional cell."], "values": {"band_gap_eV": 3.54, "gap_type": "indirect, but nearly direct", "valence_top_at": "near k = (0.5, 0.39, 0)", "conduction_bottom_at": "zone-boundary point k = (0.5, 0, 0)", "least_direct_gap_eV": 3.55, "least_direct_gap_at": "zone-boundary point k = (0.5, 0, 0)", "band_gap_with_spin_orbit_eV": 3.53}, "structure": {"cell": {"a": 4.049, "b": 10.912, "c": 13.451, "beta": 95.21}, "sites": [["C", "2a", -0.0024, 0, 0.2672], ["C", "2a", 0.0396, 0.7743, 0.583], ["C", "2a", 0.0581, 0.346, 0.8574], ["C", "2a", 0.0716, 0.6843, 0.6565], ["C", "2a", 0.0753, 0.8824, 0.2361], ["C", "2a", 0.0842, 0.0684, 0.3571], ["C", "2a", 0.1412, 0.2457, 0.5067], ["C", "2a", 0.2086, 0.5774, 0.7964], ["C", "2a", 0.2651, 0.4211, 0.9198], ["C", "2a", 0.2607, 0.89, 0.8356], ["C", "2a", 0.27, 0.0415, 0.4469], ["C", "2a", 0.2902, 0.1306, 0.5203], ["C", "2a", 0.3434, 0.5383, 0.8899], ["C", "2a", 0.4518, 0.7895, 0.7874], ["H", "2a", 0.0679, 0.9283, 0.7826], ["H", "2a", 0.1534, 0.8637, 0.5943], ["H", "2a", 0.147, 0.8559, 0.9008], ["H", "2a", 0.164, 0.3121, 0.5668], ["H", "2a", 0.2373, 0.8223, 0.2824], ["H", "2a", 0.3679, 0.3866, 0.9914], ["H", "2a", 0.3928, 0.9538, 0.4591], ["H", "2a", 0.3541, 0.2516, 0.1597], ["H", "2a", 0.4272, 0.9654, 0.8591], ["H", "2a", 0.4256, 0.3267, 0.2751], ["H", "2a", 0.507, 0.5956, 0.9382], ["N", "2a", 0.2464, 0.6881, 0.7492], ["Br", "2a", 0.0517, 0.6891, 0.0927], ["Br", "2a", 0.4765, 0.5957, 0.3535]], "relaxed_in": "r²SCAN+rVV10", "starting_structure": "a measured one from the Crystallography Open Database"}, "ground_state": {"method": "r²SCAN+rVV10", "program": "dft", "energy_above_hull_meV_per_atom": 201, "band_gap_eV": 2.86, "magnetic_order": "none"}, "notes_on_the_results": {"notes": ["At their nearest, the two edges' k-points lie 0.23 Å⁻¹ apart.", "The gap with spin–orbit coupling is HSE06's, less the 0.01 eV that the coupling takes from the gap in r²SCAN on this structure.", "The remaining notes are on the crystal's structure and ground state.", "Its volume ends 7% smaller than in the measured structure from which it began. The calculation leaves out thermal and zero-point expansion."]}, "run_times": {"this_property": ["HSE06 single point with band energies (56 atoms, 24 k-points, bands at 6 k-points): 64 s on 32 vCPUs (Intel Xeon).", "r²SCAN single point, 2 runs (56 atoms): 9 s (20 k-points) and 31 s (72 k-points) on 16 vCPUs (Intel Xeon).", "r²SCAN single point with band energies, 3 runs (56 atoms, 20 k-points): from 19 s (bands at 38 k-points) to 42 s (bands at 59 k-points) on 16 vCPUs, summing to 97 s.", "r²SCAN+SOC single point with band energies (56 atoms, 20 k-points, with a search for the band edges over many further k-points): 3.0 min on 16 vCPUs (Intel Xeon).", "Together these used 2.0 vCPU-hours.", "Of these, the runs added for a study of the band edges with spin–orbit coupling (methods run: r²SCAN, r²SCAN+SOC) used 84 vCPU-minutes.", "A calculation may also rest on runs that weren't added for it."]}}